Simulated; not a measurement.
{"material": "amorphous SiO₂/largely crystalline HfO₂ with an oxide layer of 75% In and 25% Ca", "family": "dipole layers between amorphous silica and largely crystalline hafnia", "design": {"dopant": "Ca", "codopant": "In", "share": 75}, "added_cations_1e14_per_cm2": {"Ca": 1.81, "In": 5.44}, "method": "Learned potentials made this structure. NEP89 quenched the two films, and PET-MAD relaxed them, and then, with every mass set to 25 u, melted the middle of the stack at 5000 K, held it at 3200 K for 4.5 ps, cooled it to 1400 K in 9 ps and then to 100 K, and relaxed it. r²SCAN at 500 eV (PAW, Γ point, dipole correction) then relaxed it for up to 12 steps, towards 0.12 eV/Å. Atoms tagged 0 stayed where the potentials put them, and those tagged 2 moved as one body. The undoped stacks' and crystalline oxides' values were calculated beforehand in the DFT code, with the same PAW files. A threshold shift is the vacuum step of a blank, which is the same stack with a layer of HfO₂, less this stack's.", "check_against_measurements": "This method missed its check: for six elements, differences between mean shifts were 0.32 V off, where 0.25 was allowed and predicting no change gives 0.44. That supports a large change's direction, and not its size. The other quantities are unchecked. No measured shift was compared for Ca. No measured shift was compared for In.", "limits": "There is no silicon channel, gate metal or fixed charge, and the layer was put at the interface by hand. The potentials have no explicit long-range electrostatics. PET-MAD's energies favour large dipoles more than r²SCAN's do, so it probably exaggerates differences between layers. The slab's free faces can set its gap. The melt's height is fixed by an assumed volume for each oxide, which the added thickness mostly repeats.", "note": "This is one small glass. Its step scatters from glass to glass by 0.6 to 1.2 V, depending on the layer, so only the mean of many is a prediction. A state's shares are as the DFT code divides it among the atoms, and another division would give other shares.", "zero_of_the_shifts": "The blank only adds HfO₂ to HfO₂, which should shift nothing, yet its vacuum step lies 0.26 ± 0.05 V from that of the stack with no layer, for an unknown cause. So the zero of these shifts is unsure by about that much, and those from the blank were mostly more negative than the measured ones.", "threshold_shift_of_all_cells_V": {"mean": -0.485, "standard_error": 0.079, "cells": 127, "mean_from_the_stack_with_no_layer": -0.219}, "r2SCAN": {"vacuum_step_hafnia_less_silica_eV": -0.148, "slab_gap_eV": 2.368, "highest_filled_state_shares": {"O": 0.95, "Si": 0.0, "Hf": 0.04, "Ca": 0.0, "In": 0.0}, "lowest_empty_state_shares": {"O": 0.49, "Si": 0.05, "Hf": 0.02, "Ca": 0.03, "In": 0.42}, "threshold_shift_V": -0.868, "largest_force_left_eV_per_angstrom": 0.104, "dopants": {"Ca": {"effective_coordination_number": 4.2, "oxygen_bond_angstrom": 2.338, "share_of_its_oxygens_on_Si": 0.89, "share_of_its_oxygens_on_Hf": 0.22}, "In": {"effective_coordination_number": 4.14, "oxygen_bond_angstrom": 2.1, "share_of_its_oxygens_on_Si": 0.64, "share_of_its_oxygens_on_Hf": 0.5}}, "Si_O_Si_bridges": 40, "oxygens_on_one_Si": 16, "O_O_bonds": 0}, "structure_from_the_learned_potentials": {"cell_angstrom": [10.5, 10.5, 29.0], "elements": "O Si O O O Si Si Si Si O O Si O O O O Si O O O O O O Si O Si O O O O O Si O O O O Si O O Si O O Si O Si Si O O O Si Si Si Si O Si Si O Si O O O Si Si O O O O O O O O O O Hf O O O Hf Hf Hf O O O Hf O O O O Hf Hf Hf Hf O Hf Hf O O O O O Hf Hf O O O Hf Hf Hf O O O O O O O Hf O O O O O O O Hf O O Hf Hf Hf O O Hf O O O O Hf O O O O O O Hf O O O O Ca In In O O Ca O O In In In O In O O", "tags": "1001110111111100000110001101011101111010101110000101000111010000011100012222111221212111111121221122212122212222111211122112121221112211221122121111111111111111111", "positions_angstrom": [[4.874, 0.312, 11.609], [4.524, 10.298, 5.895], [1.972, 4.996, 6.441], [3.159, 10.482, 9.816], [1.404, 3.228, 9.61], [3.785, 3.305, 12.508], [3.104, 3.962, 7.011], [10.302, 5.882, 11.937], [5.267, 9.255, 11.428], [0.876, 8.815, 10.322], [8.014, 2.769, 10.247], [0.467, 9.91, 11.525], [2.193, 8.359, 15.393], [5.38, 2.941, 12.249], [4.598, 0.019, 7.533], [3.506, 0.895, 5.232], [0.924, 6.164, 6.906], [7.426, 4.479, 6.288], [9.435, 8.549, 8.605], [0.044, 4.354, 11.685], [6.861, 9.125, 11.76], [1.912, 10.171, 6.837], [0.801, 6.593, 8.476], [9.848, 1.529, 6.239], [0.892, 6.511, 13.027], [6.784, 2.311, 12.845], [3.828, 8.836, 5.671], [5.467, 7.615, 15.741], [4.62, 3.964, 6.344], [3.98, 2.363, 9.798], [3.429, 4.397, 11.223], [0.054, 7.694, 9.459], [3.237, 8.404, 8.19], [3.57, 8.701, 17.984], [8.894, 5.99, 12.818], [6.392, 6.049, 13.127], [3.682, 1.141, 10.834], [7.57, 10.186, 7.488], [7.734, 3.634, 12.922], [2.565, 8.672, 6.715], [9.428, 9.548, 12.052], [9.697, 3.078, 6.646], [5.489, 1.558, 15.578], [4.304, 8.148, 12.181], [7.55, 5.152, 12.436], [2.15, 1.126, 6.115], [9.974, 0.565, 7.552], [9.91, 5.659, 6.522], [6.497, 2.114, 6.875], [2.914, 3.63, 9.772], [7.138, 0.727, 6.305], [8.082, 10.218, 11.441], [8.919, 4.444, 6.994], [8.658, 4.427, 8.613], [4.135, 9.626, 8.818], [7.398, 4.067, 9.554], [5.218, 8.899, 9.804], [0.002, 2.432, 15.623], [6.092, 4.233, 8.49], [1.543, 9.701, 12.741], [2.488, 2.455, 7.011], [8.942, 10.105, 8.371], [6.124, 3.7, 6.947], [1.508, 7.546, 6.232], [8.492, 1.073, 5.46], [7.078, 5.162, 10.801], [8.406, 0.026, 9.866], [9.945, 6.747, 10.622], [3.309, 4.565, 8.476], [6.03, 0.002, 5.359], [0.724, 1.404, 5.382], [2.962, 1.933, 12.091], [3.537, 2.742, 21.95], [5.287, 3.859, 22.231], [0.041, 5.269, 21.75], [5.281, 5.23, 23.7], [1.482, 2.567, 16.418], [8.825, 3.005, 18.562], [5.592, 2.669, 18.365], [7.04, 1.276, 23.341], [7.038, 0.019, 21.759], [5.33, 6.479, 19.553], [1.786, 10.479, 23.713], [5.434, 7.647, 17.69], [7.035, 7.993, 21.942], [5.26, 9.174, 20.174], [1.674, 9.22, 20.129], [9.76, 9.772, 17.73], [2.217, 7.247, 17.177], [3.485, 10.042, 19.521], [1.566, 2.747, 18.54], [0.062, 10.322, 19.515], [3.526, 5.27, 21.75], [8.819, 7.807, 17.448], [8.791, 3.857, 22.234], [8.784, 5.232, 23.701], [2.052, 6.455, 19.272], [1.898, 5.649, 15.891], [8.793, 10.48, 23.711], [5.288, 10.48, 23.714], [5.285, 9.11, 22.241], [3.677, 5.24, 19.494], [3.534, 0.018, 21.757], [4.94, 0.944, 19.118], [0.04, 2.742, 21.952], [3.531, 6.521, 23.335], [1.788, 3.86, 22.238], [0.164, 5.704, 19.544], [0.039, 0.02, 21.753], [0.034, 7.994, 21.945], [5.291, 2.422, 23.761], [1.78, 7.673, 23.765], [8.816, 4.253, 20.152], [8.909, 6.741, 19.461], [5.304, 3.896, 20.034], [3.539, 1.273, 23.341], [9.212, 2.36, 16.67], [7.122, 4.054, 18.151], [3.902, 6.035, 17.466], [1.79, 2.422, 23.768], [5.286, 7.67, 23.763], [6.994, 9.029, 18.095], [0.056, 4.234, 18.175], [7.033, 6.523, 23.33], [7.158, 6.567, 17.69], [7.03, 5.268, 21.746], [6.872, 10.299, 19.61], [8.786, 9.11, 22.237], [0.04, 1.271, 23.341], [10.313, 1.796, 19.297], [8.906, 6.446, 15.743], [7.174, 5.579, 19.533], [7.042, 2.743, 21.947], [8.781, 7.672, 23.762], [8.762, 9.596, 20.156], [2.088, 0.836, 18.771], [1.784, 9.11, 22.238], [3.533, 7.993, 21.951], [7.426, 1.677, 19.134], [8.263, 8.867, 15.647], [1.784, 5.23, 23.712], [8.789, 2.423, 23.768], [1.809, 4.026, 20.122], [0.034, 6.524, 23.335], [10.378, 0.91, 15.056], [3.474, 3.541, 18.196], [0.248, 7.123, 17.703], [5.088, 3.018, 16.31], [4.975, 6.146, 11.243], [3.318, 4.132, 15.999], [10.144, 2.722, 10.553], [4.16, 0.801, 15.191], [7.601, 1.082, 12.166], [2.079, 0.187, 15.028], [6.517, 1.788, 14.331], [6.531, 1.034, 16.731], [0.061, 5.594, 14.958], [7.196, 7.238, 14.779], [2.408, 7.964, 13.399], [10.366, 3.628, 14.592], [8.536, 0.316, 16.202], [0.429, 0.907, 10.99], [3.464, 3.972, 13.896]]}, "structure_after_r2SCAN": {"cell_angstrom": [10.5, 10.5, 29.0], "elements": "O Si O O O Si Si Si Si O O Si O O O O Si O O O O O O Si O Si O O O O O Si O O O O Si O O Si O O Si O Si Si O O O Si Si Si Si O Si Si O Si O O O Si Si O O O O O O O O O O Hf O O O Hf Hf Hf O O O Hf O O O O Hf Hf Hf Hf O Hf Hf O O O O O Hf Hf O O O Hf Hf Hf O O O O O O O Hf O O O O O O O Hf O O Hf Hf Hf O O Hf O O O O Hf O O O O O O Hf O O O O Ca In In O O Ca O O In In In O In O O", "tags": "1001110111111100000110001101011101111010101110000101000111010000011100012222111221212111111121221122212122212222111211122112121221112211221122121111111111111111111", "positions_angstrom": [[4.87, 0.305, 11.572], [4.524, 10.298, 5.895], [1.972, 4.996, 6.441], [3.139, 10.455, 9.807], [1.388, 3.185, 9.543], [3.786, 3.318, 12.4], [3.104, 3.962, 7.011], [10.23, 5.881, 11.833], [5.272, 9.246, 11.401], [0.898, 8.757, 10.301], [7.966, 2.718, 10.187], [0.478, 9.894, 11.461], [1.935, 8.379, 15.216], [5.365, 2.929, 12.106], [4.598, 0.019, 7.533], [3.506, 0.895, 5.232], [0.924, 6.164, 6.906], [7.426, 4.479, 6.288], [9.435, 8.549, 8.605], [-0.015, 4.372, 11.505], [6.862, 9.115, 11.74], [1.912, 10.171, 6.837], [0.801, 6.593, 8.476], [9.848, 1.529, 6.239], [0.829, 6.531, 12.87], [6.749, 2.275, 12.729], [3.828, 8.836, 5.671], [5.124, 7.657, 15.451], [4.62, 3.964, 6.344], [3.96, 2.323, 9.739], [3.413, 4.388, 11.124], [0.03, 7.681, 9.445], [3.237, 8.404, 8.19], [3.31, 8.693, 17.677], [8.83, 5.947, 12.731], [6.274, 5.99, 12.986], [3.668, 1.124, 10.808], [7.57, 10.186, 7.488], [7.673, 3.605, 12.868], [2.565, 8.672, 6.715], [9.452, 9.519, 12.001], [9.697, 3.078, 6.646], [5.298, 1.43, 15.345], [4.292, 8.126, 12.092], [7.484, 5.117, 12.372], [2.15, 1.126, 6.115], [9.974, 0.565, 7.552], [9.91, 5.659, 6.522], [6.497, 2.114, 6.875], [2.89, 3.588, 9.726], [7.138, 0.727, 6.305], [8.097, 10.185, 11.421], [8.919, 4.444, 6.994], [8.658, 4.427, 8.613], [4.135, 9.626, 8.818], [7.39, 4.045, 9.531], [5.244, 8.911, 9.768], [-0.215, 2.396, 15.237], [6.092, 4.233, 8.49], [1.588, 9.729, 12.636], [2.488, 2.455, 7.011], [8.942, 10.105, 8.371], [6.124, 3.7, 6.947], [1.508, 7.546, 6.232], [8.492, 1.073, 5.46], [7.062, 5.142, 10.74], [8.39, 0.013, 9.847], [9.814, 6.762, 10.545], [3.309, 4.565, 8.476], [6.03, 0.002, 5.359], [0.724, 1.404, 5.382], [2.942, 1.945, 12.034], [3.293, 2.716, 21.558], [5.043, 3.832, 21.839], [-0.204, 5.242, 21.357], [5.036, 5.203, 23.308], [1.25, 2.468, 16.056], [8.588, 2.992, 18.154], [5.386, 2.635, 18.042], [6.796, 1.249, 22.948], [6.794, -0.007, 21.367], [5.068, 6.47, 19.237], [1.542, 10.453, 23.32], [5.174, 7.691, 17.422], [6.79, 7.966, 21.55], [5.03, 9.148, 19.761], [1.427, 9.209, 19.744], [9.556, 9.768, 17.347], [1.966, 7.24, 16.927], [3.239, 10.053, 19.185], [1.32, 2.721, 18.148], [-0.172, 10.325, 19.143], [3.281, 5.243, 21.357], [8.567, 7.796, 17.173], [8.546, 3.831, 21.842], [8.54, 5.206, 23.309], [1.805, 6.422, 18.969], [1.673, 5.632, 15.655], [8.548, 10.454, 23.319], [5.043, 10.454, 23.322], [5.04, 9.084, 21.849], [3.43, 5.218, 19.17], [3.29, -0.008, 21.365], [4.702, 0.948, 18.822], [-0.205, 2.716, 21.56], [3.286, 6.494, 22.943], [1.544, 3.834, 21.846], [-0.103, 5.656, 19.18], [-0.205, -0.006, 21.361], [-0.211, 7.968, 21.552], [5.047, 2.396, 23.368], [1.536, 7.647, 23.372], [8.593, 4.232, 19.747], [8.63, 6.702, 19.1], [5.098, 3.904, 19.663], [3.294, 1.247, 22.948], [8.976, 2.318, 16.266], [6.889, 4.037, 17.739], [3.684, 6.018, 17.151], [1.546, 2.396, 23.376], [5.041, 7.644, 23.37], [6.788, 9.006, 17.748], [-0.184, 4.223, 17.751], [6.788, 6.497, 22.938], [6.85, 6.559, 17.34], [6.786, 5.242, 21.353], [6.64, 10.31, 19.233], [8.541, 9.084, 21.845], [-0.205, 1.245, 22.949], [10.076, 1.791, 18.899], [8.631, 6.401, 15.547], [6.894, 5.533, 19.158], [6.797, 2.717, 21.555], [8.536, 7.646, 23.369], [8.529, 9.573, 19.755], [1.853, 0.816, 18.377], [1.539, 9.084, 21.846], [3.289, 7.967, 21.558], [7.203, 1.705, 18.836], [8.035, 8.834, 15.307], [1.54, 5.204, 23.319], [8.544, 2.397, 23.375], [1.537, 3.99, 19.736], [-0.211, 6.498, 22.942], [10.16, 0.896, 14.627], [3.241, 3.525, 17.862], [-0.002, 7.108, 17.414], [4.853, 2.892, 16.02], [4.942, 6.154, 11.076], [3.196, 4.218, 15.776], [10.112, 2.685, 10.479], [4.016, 0.637, 14.899], [7.643, 1.072, 12.106], [1.876, 0.188, 14.906], [6.405, 1.676, 14.164], [6.321, 0.945, 16.527], [-0.186, 5.586, 14.812], [6.903, 7.233, 14.614], [2.375, 7.945, 13.291], [10.194, 3.653, 14.277], [8.332, 0.278, 15.812], [0.416, 0.869, 10.869], [3.479, 4.073, 13.736]]}, "run_times": ["melt and quench of 2 cells with the learned potential PET-MAD, 64 runs (163 atoms): 2,152 to 5,158 s each on 4 vCPUs (AMD EPYC, Intel Xeon).", "r²SCAN relaxation, 127 runs (163 atoms): 127 to 1,056 s each on 16 vCPUs (AMD EPYC, Intel Xeon).", "HSE06 single point, 4 runs (163 atoms): 449 to 488 s each on 16 vCPUs (AMD EPYC)."]}